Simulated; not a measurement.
{"formula": "SrPdIn", "space_group": "Pnma", "property": "relaxed structure and formation energy", "method": {"name": "r²SCAN", "program": "dft", "known_error": "On alloys and other crystals with few anions or none in our tests, it missed measured formation enthalpies by 0.05 eV per atom and volumes by 1.5% on average."}, "notes": ["A learned potential took the relaxation's first steps, and DFT finished it. No distortion of lower symmetry was looked for, except any that an order of spins or orbitals brings, so the crystal may be unstable against one.", "The hull is built from a list of measured and predicted phases of these elements, in the same method. Most of those were relaxed by a learned potential and then loosely by DFT, which in a few left the potential's cell as it was.", "In our tests the cohesive energies of 22 transition metals missed by 0.4 eV per atom on average, and a compound carries its elements' errors in proportion.", "The states at the Fermi level are averaged over about 0.1 eV.", "Our list of phases has no other structure of this formula, so none was compared."], "values": {"formation_energy_eV_per_atom": -0.72, "energy_above_hull_meV_per_atom": 0, "cohesive_energy_eV_per_atom": 3.49, "band_gap_eV": 0.0, "states_at_fermi_level_per_eV_per_atom": 0.49, "unenhanced_sommerfeld_coefficient_mJ_per_K2_per_mol_of_atoms": 1.16, "density_g_per_cm3": 6.86, "volume_Å3_per_atom": 24.91, "magnetic_order": "none", "dimensions_of_bonding": 3, "is_polar": false, "nearest_neighbours_Å": {"Pd–In": 2.84, "Sr–Pd": 3.18}, "neighbours": {"Sr": "5 Pd (2 at 3.18, 1 at 3.20 and 2 at 3.33 Å), 6 In at 3.41 to 3.64 Å and 2 Sr at 3.86 Å", "Pd": "4 In (3 at 2.84 and 1 at 2.89 Å) and 5 Sr (2 at 3.18, 1 at 3.20 and 2 at 3.33 Å)", "In": "4 Pd (3 at 2.84 and 1 at 2.89 Å), 2 In at 3.34 Å and 6 Sr at 3.41 to 3.64 Å [distorted cuboctahedron]"}, "lowest_mixture_of_other_formulas": [{"formula": "Sr2Pd2In", "space_group": "C2/c", "share_of_atoms": 0.556, "formation_energy_eV_per_atom": -0.71, "structure_is_from": "the Materials Project"}, {"formula": "SrPdIn2", "space_group": "Cmcm", "share_of_atoms": 0.444, "formation_energy_eV_per_atom": -0.697, "structure_is_from": "the Materials Project"}], "energy_above_that_mixture_meV_per_atom": -16}, "structure": {"cell": {"a": 7.654, "b": 4.538, "c": 8.606}, "sites": [["Sr", "4c", 0.0335, 0.25, 0.1789], ["Pd", "4c", 0.2784, 0.25, 0.877], ["In", "4c", 0.1439, 0.25, 0.5627]], "relaxed_in": "r²SCAN", "before_relaxation": {"source": "a calculated one from the Materials Project", "space_group": "Pnma", "cell": {"a": 7.625, "b": 4.597, "c": 8.553}, "sites": [["Sr", "4c", 0.0314, 0.25, 0.1794], ["Pd", "4c", 0.279, 0.25, 0.8777], ["In", "4c", 0.1442, 0.25, 0.5637]]}}, "notes_on_the_results": {"notes": ["The formation energy is relative to fcc Sr (ferromagnetic in r²SCAN, unlike the real metal; the moments lower it by about 8 meV per atom), fcc Pd (ferromagnetic in r²SCAN, unlike the real metal; the moments lower it by about 10 meV per atom) and tetragonal In.", "The relaxed crystal is itself among the listed phases, one from the Materials Project, and the Materials Project or the COD lists a sample in its space group.", "No lower state came from starting with parallel or opposed spins."]}, "run_times": {"relaxation_and_ground_state": ["r²SCAN single point, 8 runs (12 atoms): from 7 s (108 k-points, light settings) to 72 s (108 k-points, spin-polarised, light settings) on 4 vCPUs (AMD EPYC), summing to 5.3 min.", "r²SCAN single point, 4 runs: from 10 s (12 atoms, 320 k-points) to 57 s (24 atoms, 64 k-points, spin-polarised, light settings) on 16 vCPUs, summing to 2.3 min.", "r²SCAN relaxation (12 atoms, 144 k-points, 5 steps): 21 s on 16 vCPUs (AMD EPYC).", "r²SCAN single point with band energies (12 atoms, 160 k-points, bands at 158 k-points): 13 s on 16 vCPUs (AMD EPYC).", "Together these used 68 vCPU-minutes."]}}